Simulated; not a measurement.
{"formula": "Er2Si2O7", "space_group": "C2/m", "property": "vacancy", "of": {"defect": "Si vacancy", "charge": 0}, "method": {"name": "r²SCAN supercell, relaxed in a fixed cell", "program": "our DFT code", "known_error": "In 25 pure metals the vacancy's energy was 0.3 eV from the measured one on average and up to 1.1 eV off, and five vacancies other than O's in compounds with a gap were 0.2 to 1.1 eV too low; no alloy or metallic compound was checked, and of magnetic compounds only two oxides, whose O vacancies were 0.3 and 0.9 eV too high."}, "notes": ["It is in a supercell of 88 atoms that repeats every 10.4 Å.", "The 4f electrons of Er are held in the core, so a vacancy's electrons or holes can't change their number here. If they do in the real crystal, the vacancy takes less energy.", "In the compound the chemical potential of Si is at most its element's, and wherever it is lower, the vacancy costs less by as much.", "Only the neutral defect was calculated, though in a crystal with a gap a charged one may cost less.", "The remaining notes are on the crystal's structure and ground state.", "Er is calculated as trivalent, with its 4f electrons held in the core, so their moment and levels are left out. Its PAW file is pslibrary's, regenerated with an added f projector that was set by agreement with VASP.", "The gap in r²SCAN is usually too narrow, but the 4f levels that are left out, above all Pr's and Tb's, can really lie inside a wide gap, and make the real one narrower still."], "caution": "Some of these results are doubtful; see the notes after them.", "values": {"formation_energy_with_its_atom_put_in_its_element_eV": 14.08, "element_as": "Si (space group Fd-3m)", "change_of_net_moment_without_4f_moments_muB": 0.0}, "structure": {"cell": {"a": 6.809, "b": 8.89, "c": 4.724, "beta": 101.92}, "sites": [["Er", "4g", 0, 0.3069, 0], ["Si", "4i", 0.2195, 0, 0.4122], ["O", "2c", 0, 0, 0.5], ["O", "4i", 0.3826, 0, 0.7155], ["O", "8j", 0.2366, 0.1505, 0.2209]], "relaxed_in": "r²SCAN", "starting_structure": "a calculated one from the Materials Project"}, "ground_state": {"method": "r²SCAN", "program": "our DFT code", "energy_above_hull_meV_per_atom": 0, "magnetic_order_without_4f_moments": "none"}, "notes_on_the_results": {"notes": ["Those differ slightly, which adds to the error of any difference between the runs, and can by itself fail a check.", "With no atom moved, it would take 19.11 eV in a run without spin, and perhaps far less with spin.", "Relaxing moves the nearest atoms: 4 O by between 1.19 Å inwards and 0.59 Å outwards. That counts only the distance from the site, and the whole move is up to 2.01 Å. The distances that shorten by 0.4 Å or more, to under 3.6 Å, are 1 Er–O from 3.61 to 2.24 Å, 1 Er–Si from 3.50 to 2.98 Å, 2 O–O from 2.70 to 1.44 Å, 2 Er–O from 4.69 to 3.29 Å, 2 Er–O from 4.02 to 3.30 Å, 1 Er–O from 4.10 to 3.58 Å and 8 more, which may include new bonds.", "The crystal's gap in r²SCAN is 5.44 eV, and the vacancy leaves 4.0 electrons in it, about 0.7 eV above the valence band, and 2.0 electrons in it, about 1.5 eV above the valence band. Its empty levels lie down to about 0.3 eV under the conduction band.", "A learned potential (PET-OMat) gave DFT its first guess. It also pushed the atoms around this vacancy to look for other minima, and the lowest that it reached in that way led DFT to a higher form. Nine further starting structures for DFT had a new bond or two between the vacancy's anions, or one anion moved into the empty site. One of the second kind gave the lowest form. Also relaxed: the same site from a starting structure with an anion in the empty site, 0.03 eV higher (its largest move is O's 1.53 Å, its shortest new contact is O–O at 1.42 Å and its highest filled level lies about 1.7 eV above the valence band); the same site from a starting structure with an anion in the empty site, 0.25 eV higher (its largest move is O's 1.85 Å, its shortest new contact is O–O at 1.44 Å and its highest filled level lies about 1.6 eV above the valence band); the same site from a starting structure with bonded anions, 0.65 eV higher (its largest move is O's 1.87 Å, its shortest new contact is O–O at 1.44 Å and its highest filled level lies about 1.6 eV above the valence band); the same site from a starting structure with bonded anions, 0.76 eV higher; the same site from a starting structure with bonded anions, 0.77 eV higher; the same site from a pushed guess, 0.89 eV higher; the same site from the undistorted crystal, 1.06 eV higher; the same site from a starting structure with bonded anions, 1.30 eV higher."]}, "run_times": {"this_property": ["The learned potential PET-OMat, relaxations of a supercell with a vacancy (87 atoms, 1 defect position): 89 s on 16 vCPUs (Intel Xeon).", "Our DFT code, r²SCAN relaxation in a fixed cell, 15 runs (9 k-points): from 23 s (88 atoms, 6 steps) to 4.7 min (87 atoms, 28 steps) on 16 vCPUs, summing to 23 min.", "Our DFT code, r²SCAN single point, 26 runs (87 atoms): from 18 s to 1.7 min (both of those: 9 k-points, spin-polarised) on 16 vCPUs, summing to 22 min.", "Our DFT code, r²SCAN single point, 2 runs (11 atoms): 4 s (72 k-points) and 5 s (128 k-points) on 4 vCPUs.", "Our DFT code, r²SCAN single point, 2 runs (87 atoms, 9 k-points, spin-polarised): 98 s to 3.8 min each on 16 vCPUs.", "Together these used 14 vCPU-hours.", "Its runs, timed or not, include those on the perfect crystal, but not any shared ones behind its element's energy."]}}